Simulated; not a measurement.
{"formula": "Fe7Co", "space_group": "Immm", "property": "relaxed structure and formation energy", "method": {"name": "r²SCAN", "program": "dft", "known_error": "On magnetic metals in our tests, it missed measured formation enthalpies by 0.08 eV per atom and volumes by 2% on average. Its competing phases and elements may have used one too. Put on one zero, their energies agreed within 0.13 meV per atom in nine of ten, but about one magnetic run in fifty ended in another state."}, "notes": ["A learned potential took the relaxation's first steps, and DFT finished it. No distortion of lower symmetry was looked for, except any that an order of spins or orbitals brings, so the crystal may be unstable against one.", "The hull is built from a list of measured and predicted phases of these elements, in the same method. Most of those were relaxed by a learned potential and then loosely by DFT, which in a few left the potential's cell as it was.", "In our tests the cohesive energies of 22 transition metals missed by 0.4 eV per atom on average, and a compound carries its elements' errors in proportion.", "The states at the Fermi level are averaged over about 0.1 eV.", "A label such as Fe1 counts that element's sites, in the structure's order.", "The formation energy is relative to ferromagnetic bcc Fe and ferromagnetic fcc Co (lower in r²SCAN than its usual form).", "r²SCAN puts the magnetic metals Cr, Fe and Co too low in energy beside many of their compounds, so one that has been made can seem unstable, most of all where that element is among its competing phases. In our tests, the formation energies of CoSb, Co₂P, Zr₂Co, HfCo₂, FeGe, FeSi and Cr₃Si lay about 0.1 to 0.2 eV per atom above measured ones, but those of Pt's alloys with Cr or Fe (CrPt₃, FePt, FePt₃ and Fe₃Pt) lay about as far below.", "r²SCAN can give a metal moments that are too large, or that the real one lacks, and can choose the wrong order."], "structure": {"cell": {"a": 2.846, "b": 4.043, "c": 16.128}, "sites": [["Fe", "2a", 0, 0, 0], ["Fe", "4i", 0, 0, 0.2501], ["Fe", "4j", 0.5, 0, 0.1258], ["Fe", "4j", 0.5, 0, 0.3768], ["Co", "2c", 0.5, 0.5, 0]], "relaxed_in": "r²SCAN", "before_relaxation": {"source": "a calculated one from the Alexandria database", "space_group": "Immm", "cell": {"a": 2.841, "b": 4.02, "c": 16.114}, "sites": [["Fe", "2a", 0, 0, 0], ["Fe", "4i", 0, 0, 0.2494], ["Fe", "4j", 0.5, 0, 0.1251], ["Fe", "4j", 0.5, 0, 0.3757], ["Co", "2c", 0.5, 0.5, 0]]}}, "values": {"formation_energy_eV_per_atom": -0.065, "energy_above_hull_meV_per_atom": 3, "cohesive_energy_eV_per_atom": 4.74, "band_gap_eV": 0.0, "states_at_fermi_level_per_eV_per_atom": 0.58, "unenhanced_sommerfeld_coefficient_mJ_per_K2_per_mol_of_atoms": 1.37, "density_g_per_cm3": 8.05, "volume_Å3_per_atom": 11.6, "magnetic_order": "ferromagnetic", "kind_of_order_is_decided_in_this_method": true, "net_moment_μB_per_formula_unit": 20.28, "dimensions_of_bonding": 3, "is_polar": false, "nearest_neighbours_Å": {"Fe–Co": 2.44, "Fe–Fe": 2.46}, "neighbours": {"Fe1": "4 Co at 2.47 Å and 10 Fe (4 at 2.48, 4 at 2.83 and 2 at 2.85 Å)", "Fe2": "14 Fe (8 at 2.46 to 2.49 and 6 at 2.84 to 2.88 Å)", "Fe3": "12 Fe (8 at 2.46 to 2.48 and 4 at 2.84 to 2.85 Å) and 2 Co at 2.86 Å", "Fe4": "2 Co at 2.44 Å and 12 Fe (6 at 2.47 to 2.49 and 6 at 2.83 to 2.88 Å)", "Co": "12 Fe (4 at 2.44, 4 at 2.47 and 4 at 2.86 Å) and 2 Co at 2.85 Å"}, "lowest_mixture_of_other_formulas": [{"formula": "Fe4Co", "space_group": "I4/mmm", "share_of_atoms": 0.625, "formation_energy_eV_per_atom": -0.109, "structure_is_from": "Alexandria"}, {"formula": "Fe", "share_of_atoms": 0.375}], "energy_above_that_mixture_meV_per_atom": 3}, "notes_on_the_results": {"notes": ["Another structure of this formula, one from the Materials Project in space group Im-3m, lies 5 meV per atom above the crystal, which counts as a tie, and has nearly the same volume."]}, "run_times": {"relaxation_and_ground_state": ["The learned potential PET-OMat, first guess at the structure, which DFT may not use (8 atoms): 7 s on 4 vCPUs (AMD EPYC).", "r²SCAN single point, 14 runs (8 atoms): from 7 s (96 k-points, spin-polarised) to 29 s (512 k-points, spin-polarised, light settings) on 4 vCPUs (AMD EPYC), summing to 4.2 min.", "r²SCAN single point, 24 runs (spin-polarised): from 9 s (16 atoms, 256 k-points, light settings) to 22 s (32 atoms, 128 k-points, light settings) on 16 vCPUs (AMD EPYC), summing to 6.3 min.", "r²SCAN relaxation, 4 runs (spin-polarised): from 12 s (8 atoms, 432 k-points, 5 steps) to 18 s (8 atoms, 960 k-points, 4 steps) on 16 vCPUs (AMD EPYC), summing to 62 s.", "r²SCAN single point, with its SCF unconverged, 2 runs (8 atoms, 512 k-points, spin-polarised, light settings): 3.1 to 3.4 min each on 4 vCPUs (AMD EPYC).", "r²SCAN single point, 5 runs (spin-polarised, light settings): from 36 s to 2.5 min (both of those: 16 atoms, 256 k-points) on 16 vCPUs (AMD EPYC), summing to 7.8 min.", "r²SCAN single point, 2 runs (8 atoms, 512 k-points, spin-polarised, light settings): 84 to 88 s each on 4 vCPUs (AMD EPYC).", "r²SCAN relaxation, with its SCF unconverged (8 atoms, 405 k-points, spin-polarised, 9 steps): 2.6 min on 16 vCPUs (AMD EPYC).", "r²SCAN relaxation (8 atoms, 405 k-points, spin-polarised, 21 steps): 17 min on 16 vCPUs (AMD EPYC).", "r²SCAN single point with band energies (8 atoms, 960 k-points, bands at 370 k-points, spin-polarised): 24 s on 16 vCPUs (AMD EPYC).", "Together these used 10 vCPU-hours."]}}